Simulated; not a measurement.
{"formula": "CoNi4Zn5", "space_group": "P4/mmm", "property": "relaxed structure and formation energy", "method": {"name": "r²SCAN", "program": "dft", "known_error": "On magnetic metals in our tests, it missed measured formation enthalpies by 0.08 eV per atom and volumes by 2% on average. Its competing phases and elements may have used any of our builds. Put on one zero, their energies agreed within 0.13 meV per atom in nine of ten, but about one magnetic run in fifty ended in another state."}, "notes": ["A learned potential took the relaxation's first steps, and DFT finished it. No distortion of lower symmetry was looked for, except any that an order of spins or orbitals brings, so the crystal may be unstable against one.", "The hull is built from a list of measured and predicted phases of these elements, in the same method. Most of those were relaxed by a learned potential and then loosely by DFT, which in a few left the potential's cell as it was.", "In our tests the cohesive energies of 22 transition metals missed by 0.4 eV per atom on average, and a compound carries its elements' errors in proportion.", "The states at the Fermi level are averaged over about 0.1 eV.", "A label such as Ni1 counts that element's sites, in the structure's order.", "The formation energy is relative to ferromagnetic fcc Co (lower in r²SCAN than its usual form), ferromagnetic fcc Ni and hcp Zn.", "Our list of phases has no other structure of this formula, so none was compared.", "r²SCAN puts the magnetic metals Cr, Fe and Co too low in energy beside many of their compounds, so one that has been made can seem unstable, most of all where that element is among its competing phases. In our tests, the formation energies of CoSb, Co₂P, Zr₂Co, HfCo₂, FeGe, FeSi and Cr₃Si lay about 0.1 to 0.2 eV per atom above measured ones, but those of Pt's alloys with Cr or Fe (CrPt₃, FePt, FePt₃ and Fe₃Pt) lay about as far below.", "r²SCAN can give a metal moments that are too large, or that the real one lacks, and can choose the wrong order."], "caution": "Some of these results are doubtful; see the notes after them.", "values": {"formation_energy_eV_per_atom": -0.199, "energy_above_hull_meV_per_atom": 20, "cohesive_energy_eV_per_atom": 3.27, "band_gap_eV": 0.0, "states_at_fermi_level_per_eV_per_atom": 0.31, "unenhanced_sommerfeld_coefficient_mJ_per_K2_per_mol_of_atoms": 0.73, "density_g_per_cm3": 8.82, "volume_Å3_per_atom": 11.68, "magnetic_order": "ferromagnetic", "kind_of_order_is_decided_in_this_method": false, "net_moment_μB_per_formula_unit": 1.44, "dimensions_of_bonding": 3, "is_polar": false, "nearest_neighbours_Å": {"Ni–Zn": 2.48, "Co–Zn": 2.55}, "neighbours": {"Co": "8 Zn at 2.55 Å and 4 Co at 2.68 Å [cuboctahedron]", "Ni1": "8 Zn (4 at 2.48 and 4 at 2.49 Å) and 4 Ni at 2.68 Å [cuboctahedron]", "Ni2": "8 Zn (4 at 2.48 and 4 at 2.49 Å) and 4 Ni at 2.68 Å [cuboctahedron]", "Zn1": "8 Ni at 2.49 Å and 4 Zn at 2.68 Å [cuboctahedron]", "Zn2": "4 Ni at 2.48 Å, 4 Co at 2.55 Å and 4 Zn at 2.68 Å [cuboctahedron]", "Zn3": "8 Ni (4 at 2.48 and 4 at 2.49 Å) and 4 Zn at 2.68 Å [cuboctahedron]"}, "shortest_distances_of_other_pairs_Å": {"Co–Ni": 3.3}, "lowest_mixture_of_other_formulas": [{"formula": "NiZn", "space_group": "P4/mmm", "share_of_atoms": 0.714, "formation_energy_eV_per_atom": -0.254, "structure_is_from": "the Materials Project"}, {"formula": "Ni16Zn53", "space_group": "Cmce", "share_of_atoms": 0.186, "formation_energy_eV_per_atom": -0.201, "structure_is_from": "the Materials Project"}, {"formula": "Co", "share_of_atoms": 0.1}], "energy_above_that_mixture_meV_per_atom": 20}, "structure": {"cell": {"a": 2.681, "c": 16.253}, "sites": [["Co", "1a", 0, 0, 0], ["Ni", "2g", 0, 0, 0.2033], ["Ni", "2g", 0, 0, 0.401], ["Zn", "1d", 0.5, 0.5, 0.5], ["Zn", "2h", 0.5, 0.5, 0.1051], ["Zn", "2h", 0.5, 0.5, 0.3024]], "relaxed_in": "r²SCAN", "before_relaxation": {"source": "a calculated one from the Alexandria database", "space_group": "P4/mmm", "cell": {"a": 2.926, "c": 14.066}, "sites": [["Co", "1a", 0, 0, 0], ["Ni", "2g", 0, 0, 0.2001], ["Ni", "2g", 0, 0, 0.4001], ["Zn", "1d", 0.5, 0.5, 0.5], ["Zn", "2h", 0.5, 0.5, 0.0987], ["Zn", "2h", 0.5, 0.5, 0.2997]]}}, "notes_on_the_results": {"notes": ["The crystal's relaxation moved far from the starting structure.", "The magnetic order is undecided, since the lowest states are too close to rank with confidence."]}, "run_times": {"relaxation_and_ground_state": ["The learned potential PET-OMat, first guess at the structure, which DFT may not use (10 atoms): 11 s on 4 vCPUs (AMD EPYC).", "r²SCAN single point, 11 runs: from 15 s (10 atoms, 324 k-points, light settings) to 74 s (20 atoms, 144 k-points, spin-polarised, light settings) on 4 vCPUs (Intel Xeon), summing to 6.6 min.", "r²SCAN single point, 11 runs (spin-polarised): from 12 s (20 atoms, 162 k-points, light settings) to 1.7 min (40 atoms, 128 k-points, light settings) on 16 vCPUs, summing to 7.3 min.", "r²SCAN relaxation, 2 runs (10 atoms, spin-polarised): 22 s (392 k-points, 4 steps) and 26 s (324 k-points, 9 steps) on 16 vCPUs (Intel Xeon).", "r²SCAN single point with band energies (10 atoms, 784 k-points, bands at 198 k-points, spin-polarised): 38 s on 16 vCPUs (Intel Xeon).", "Together these used 2.8 vCPU-hours."]}}